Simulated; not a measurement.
{"material": "amorphous Si₅₉Al₄₁ oxynitride with 49% N", "family": "silicate glasses and oxynitrides", "design": {"base": "Si", "second": "Al", "second_percent": 41, "third": null, "third_percent": 0, "fourth": null, "fourth_percent": 0, "nitrogen": 49}, "nominal_atomic_percent": {"Al": 16.79, "N": 28.93, "O": 30.11, "Si": 24.16}, "method": "One cell of this glass, which learned potentials quenched from the melt and DFT then relaxed. One cell's values scatter about the glass's. Springs kept the hot anions from pairing. So fast a quench leaves more disorder than a real glass has, and the composition may really crystallise or unmix. VASP then calculated the cells in r²SCAN+rVV10 at one k-point, without spin. A cell counts as relaxed if no force is over 0.15 eV/Å. A learned potential proposes how the ions follow a strain or a field, and directions in which it slides are pinned. That can leave one cell's modulus a fifth too high. The moduli are Voigt's averages, an upper bound. Neighbours are counted within 1.32 times the cation's usual distance to its three nearest anions, and their means are over the cations. The mean bond length averages each kind of bond's median. The formation energy is from the elements' crystals and molecules, whose runs had their own cutoff and k-meshes, with no correction. The electrons' responses are plain r²SCAN's. The spectrum is of independent electrons on a finer mesh, with the empty bands raised by HSE06's shift. Tauc's line is fitted where α is 30,000 to 200,000 per cm, and no gap is given where it ends well below the cells' lowest transitions. The index is at 633 nm, from ε∞ in a finite field, with that spectrum's dispersion.", "check_against_measurements": {"summary": "Against measurements on dense films and bulk glasses of oxides and oxynitrides, this method's mean error, and its root-mean-square error in a change, were: density 1% low and 5% (45 cases); Young's modulus 18% low and 21% (29 cases); index 1% high and 3% (34 cases); dielectric constant κ 3% low and 37% (76 cases); Tauc gap 13% low and 23% (31 cases, and 1 with no value). Over amorphous materials of all sorts, they were 1% high and 2% for 50 bond lengths, and 1% high and 13% for 53 coordination numbers. No formation energy or thermal conductivity was compared.", "properties": {"density": {"bar": "met", "least_change_taken_as_resolved": "12%"}, "Young's modulus": {"bar": "missed, with an error in a change of 21% (23% among films), against a bar of 11% and 64% for predicting no change", "least_change_taken_as_resolved": "26%"}, "refractive index": {"bar": "missed, with an error in a change of 4.1% among films, against a bar of 3.5% and 19% for predicting no change", "least_change_taken_as_resolved": "7%"}, "dielectric constant κ": {"bar": "missed, with an error in a change of 37% (45% among films), against a bar of 15% and 90% for predicting no change", "least_change_taken_as_resolved": "57%"}, "Tauc gap": {"bar": "missed, with an error in a change of 23%, against a bar of 9% and 39% for predicting no change", "least_change_taken_as_resolved": "26%"}, "mean bond length": {"bar": "missed, with an error in a change of 2.7% among films, against a bar of 2% and 22% for predicting no change", "least_change_taken_as_resolved": "4%"}, "mean coordination number": {"bar": "missed, with an error in a change of 13% (15% among films), against a bar of 10% and 69% for predicting no change", "least_change_taken_as_resolved": "17%"}}}, "atoms_in_the_cell": {"Al": 17, "N": 29, "O": 30, "Si": 24}, "density_g_per_cm3": 2.926, "youngs_modulus_gpa": 190.791, "mean_coordination": 4.073, "mean_bond_length_angstrom": 1.761, "formation_energy_ev_per_atom": -2.053, "static_dielectric_constant": 7.439, "refractive_index": 1.819, "tauc_gap_ev": 4.96, "bulk_modulus_gpa": 139.113, "shear_modulus_gpa": 75.031, "electronic_dielectric_constant": 3.237, "hse06_gap_between_levels_at_gamma_ev": 4.324, "failures": [], "structure_from_the_learned_potential": {"cubic_cell_side_angstrom": 10.471, "positions_angstrom": {"Al": [[9.733, 5.228, 2.069], [5.308, 6.35, 8.942], [9.926, 9.172, 3.413], [1.354, 9.606, 5.424], [2.26, 1.086, 3.296], [2.359, 7.741, 9.652], [4.646, 2.954, 2.412], [0.256, 3.819, 9.625], [7.07, 7.111, 1.105], [1.98, 0.007, 8.184], [2.279, 6.246, 5.125], [10.169, 2.959, 4.06], [4.467, 0.528, 4.897], [6.643, 5.153, 3.035], [9.308, 1.188, 9.978], [6.131, 0.832, 0.61], [7.998, 6.629, 7.196]], "N": [[8.173, 0.439, 7.006], [6.235, 5.718, 7.384], [6.347, 3.406, 2.929], [5.555, 6.171, 1.874], [5.031, 4.18, 5.773], [2.984, 6.798, 0.614], [3.871, 2.138, 3.994], [3.525, 4.348, 1.997], [3.759, 6.734, 6.115], [4.09, 7.883, 8.665], [6.696, 8.42, 2.443], [1.21, 2.8, 2.855], [9.798, 2.527, 5.851], [2.372, 9.279, 6.939], [9.237, 9.855, 9.441], [0.542, 7.601, 0.047], [2.967, 10.144, 4.267], [4.835, 10.001, 0.199], [2.527, 0.987, 1.384], [5.18, 2.958, 8.3], [6.244, 7.463, 9.987], [0.767, 4.184, 7.854], [1.083, 5.718, 2.369], [5.085, 2.305, 0.667], [9.565, 6.428, 8.263], [6.044, 6.373, 4.408], [9.811, 4.945, 0.221], [2.501, 4.549, 4.548], [4.716, 4.987, 10.013]], "O": [[7.339, 1.732, 4.815], [8.506, 5.833, 5.752], [7.44, 3.164, 6.991], [8.939, 2.478, 2.936], [3.04, 2.681, 6.587], [0.587, 0.007, 3.916], [1.689, 8.506, 2.244], [8.65, 7.464, 0.212], [9.789, 4.737, 3.873], [0.994, 1.233, 7.509], [3.301, 1.116, 8.887], [1.822, 7.898, 4.638], [2.213, 9.641, 9.791], [0.585, 6.098, 5.873], [4.004, 7.82, 3.246], [7.473, 1.068, 9.846], [1.824, 6.838, 8.049], [10.191, 9.23, 5.998], [6.304, 9.673, 8.521], [8.061, 5.821, 2.161], [1.599, 3.172, 0.026], [9.532, 9.385, 1.73], [10.29, 1.484, 0.838], [9.765, 7.422, 3.853], [4.749, 0.81, 6.601], [9.726, 2.474, 8.814], [5.761, 9.988, 4.399], [6.963, 0.734, 2.364], [7.817, 8.305, 6.728], [8.342, 9.709, 4.318]], "Si": [[2.717, 8.684, 3.508], [0.526, 5.823, 7.534], [9.711, 6.125, 4.786], [2.09, 4.388, 2.873], [6.035, 3.938, 7.131], [7.408, 2.209, 3.256], [5.236, 5.91, 5.801], [1.25, 2.126, 1.192], [5.527, 7.358, 3.122], [8.192, 1.969, 6.178], [4.146, 5.625, 1.049], [3.171, 7.846, 7.231], [3.303, 0.255, 0.062], [7.76, 10.318, 8.589], [4.07, 1.864, 7.577], [5.357, 8.789, 9.536], [1.554, 7.047, 1.45], [0.183, 2.626, 7.344], [3.606, 3.398, 5.188], [4.958, 3.378, 9.911], [9.735, 6.427, 9.946], [8.627, 9.505, 6.051], [9.664, 8.809, 0.255], [6.931, 9.771, 3.369]]}}, "structure_relaxed_by_dft": {"cubic_cell_side_angstrom": 10.464, "positions_angstrom": {"Al": [[9.724, 5.218, 2.06], [5.306, 6.345, 8.935], [9.93, 9.175, 3.413], [1.362, 9.599, 5.429], [2.243, 1.077, 3.3], [2.363, 7.732, 9.639], [4.644, 2.961, 2.415], [0.255, 3.806, 9.618], [7.071, 7.103, 1.112], [1.963, 10.463, 8.184], [2.271, 6.237, 5.126], [10.166, 2.955, 4.052], [4.463, 0.52, 4.901], [6.648, 5.158, 3.049], [9.3, 1.184, 9.97], [6.126, 0.832, 0.61], [7.986, 6.619, 7.181]], "N": [[8.169, 0.441, 6.996], [6.227, 5.711, 7.382], [6.344, 3.413, 2.922], [5.558, 6.167, 1.877], [5.027, 4.174, 5.768], [2.995, 6.804, 0.614], [3.865, 2.13, 3.989], [3.52, 4.351, 1.994], [3.754, 6.723, 6.116], [4.092, 7.875, 8.66], [6.694, 8.423, 2.437], [1.215, 2.8, 2.846], [9.793, 2.533, 5.844], [2.377, 9.275, 6.936], [9.23, 9.841, 9.43], [0.545, 7.594, 0.044], [2.97, 10.13, 4.265], [4.834, 9.995, 0.195], [2.521, 0.976, 1.384], [5.165, 2.955, 8.297], [6.246, 7.455, 9.984], [0.769, 4.183, 7.848], [1.077, 5.712, 2.352], [5.072, 2.303, 0.674], [9.55, 6.429, 8.25], [6.04, 6.376, 4.414], [9.784, 4.935, 0.213], [2.497, 4.542, 4.547], [4.71, 4.987, 10.005]], "O": [[7.334, 1.738, 4.816], [8.494, 5.813, 5.744], [7.435, 3.162, 7.002], [8.935, 2.474, 2.93], [3.031, 2.682, 6.586], [0.593, 0.025, 3.916], [1.679, 8.501, 2.247], [8.65, 7.46, 0.221], [9.795, 4.734, 3.866], [0.988, 1.224, 7.502], [3.284, 1.116, 8.888], [1.817, 7.885, 4.637], [2.212, 9.624, 9.785], [0.575, 6.093, 5.867], [3.998, 7.806, 3.232], [7.467, 1.062, 9.845], [1.821, 6.828, 8.051], [10.19, 9.23, 5.988], [6.3, 9.658, 8.502], [8.062, 5.818, 2.163], [1.613, 3.174, 0.02], [9.529, 9.387, 1.729], [10.289, 1.492, 0.828], [9.75, 7.43, 3.856], [4.744, 0.809, 6.601], [9.716, 2.466, 8.805], [5.76, 9.977, 4.401], [6.95, 0.742, 2.368], [7.811, 8.295, 6.708], [8.343, 9.713, 4.313]], "Si": [[2.715, 8.675, 3.507], [0.523, 5.82, 7.531], [9.695, 6.122, 4.777], [2.087, 4.389, 2.871], [6.026, 3.932, 7.129], [7.403, 2.215, 3.256], [5.23, 5.907, 5.799], [1.26, 2.125, 1.188], [5.528, 7.361, 3.125], [8.192, 1.972, 6.178], [4.149, 5.627, 1.055], [3.174, 7.845, 7.225], [3.301, 0.25, 0.066], [7.756, 10.306, 8.575], [4.061, 1.861, 7.578], [5.36, 8.781, 9.529], [1.561, 7.045, 1.446], [0.187, 2.628, 7.336], [3.601, 3.389, 5.181], [4.944, 3.376, 9.909], [9.726, 6.418, 9.934], [8.623, 9.503, 6.042], [9.666, 8.808, 0.254], [6.929, 9.769, 3.366]]}}, "run_times": ["melt and quench on the learned potential PET-MAD-S 1.6 (with VASP's single points, to correct its pressure), 6 runs (98 to 100 atoms): 4,828 to 5,605 s each on 4 vCPUs (AMD EPYC).", "r²SCAN+rVV10 relaxation in VASP, 6 runs (98 to 100 atoms): 164 to 271 s each on 16 vCPUs (AMD EPYC, Intel Xeon).", "r²SCAN response to a field in VASP, 4 runs (98 to 100 atoms): 365 to 1,115 s each on 16 vCPUs (AMD EPYC, Intel Xeon).", "r²SCAN+rVV10 force constants in VASP, 4 runs (98 to 100 atoms): 310 to 391 s each on 16 vCPUs (AMD EPYC, Intel Xeon).", "r²SCAN+rVV10 elastic constants in VASP, 6 runs (98 to 100 atoms): 444 to 732 s each on 16 vCPUs (AMD EPYC, Intel Xeon).", "HSE06 levels in VASP, 4 runs (98 to 100 atoms): 71 to 93 s each on 16 vCPUs (AMD EPYC, Intel Xeon).", "r²SCAN optical spectrum in VASP, 4 runs (98 to 100 atoms): 349 to 726 s each on 16 vCPUs (AMD EPYC)."]}